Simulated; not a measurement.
{"formula": "Ca2Ni3IrGa4", "space_group": "P-4m2", "property": "Mössbauer parameters", "of": {"nucleus": "193Ir"}, "method": {"name": "r²SCAN", "program": "dft", "known_error": "These runs use's own PAW data, which differ from the ground state's."}, "notes": ["Spin–orbit coupling is left out, which can move the gradients at and beside Ir. In our tests it moved some heavy elements' by next to nothing, and Bi's in Bi₂Se₃ by over half.", "The line was fitted to shifts from −2.26 to +0.26 mm/s, so one outside that range may be further off."], "values": {"sites": {"Ir": {"isomer_shift_mm_per_s": 0.3, "quadrupole_splitting_mm_per_s": 2.4, "Vzz_1e21_V_per_m2": 15.6, "asymmetry": 0, "Vzz_axis": "along c"}}}, "structure": {"cell": {"a": 4.127, "c": 9.839}, "sites": [["Ca", "2g", 0, 0.5, 0.2472], ["Ni", "1a", 0, 0, 0], ["Ni", "2g", 0, 0.5, 0.6251], ["Ir", "1b", 0.5, 0.5, 0], ["Ga", "1c", 0.5, 0.5, 0.5], ["Ga", "1d", 0, 0, 0.5], ["Ga", "2g", 0, 0.5, 0.8666]], "relaxed_in": "r²SCAN", "starting_structure": "a calculated one from the Alexandria database"}, "ground_state": {"method": "r²SCAN", "program": "dft", "energy_above_hull_meV_per_atom": 42, "magnetic_order": "none"}, "notes_on_the_results": {"notes": ["The parameters are for atoms at rest. Velocities are for the γ ray of 73 keV. The splitting has the sign of eQVzz, for the ground level's tabulated quadrupole moment Q of +751 mb (Stone, IAEA, INDC(NDS)-0833, 2021).", "By Löwdin's projections in the DFT code, Ir's d orbitals hold 8.17 electrons, and dxy + dx²−y² − (dxz + dyz)/2 − dz² is −0.12, with z along the axis of Vzz. These counts move charge from anions to cations, so they compare only between sites with like neighbours, and to about 0.03 electron. A positive imbalance makes Vzz more positive, but uneven p orbitals, which aren't counted, often outweigh it.", "The isomer shift is against Ir metal, from the density at the nucleus by a straight line that is fitted to the measured shifts of 7 sites. So few sites make the known error itself unsure, and five of them are complex ions, which we calculated in salts of our own choice."]}, "run_times": {"this_property": ["r²SCAN single point with electric field gradients (10 atoms, 2,352 k-points): 2.6 min on 4 vCPUs (Intel Xeon).", "r²SCAN single point with electric field gradients on a coarser k-mesh as a check (10 atoms, 1,152 k-points): 33 s on 4 vCPUs (Intel Xeon).", "r²SCAN single point (10 atoms, 576 k-points): 48 s on 4 vCPUs (AMD EPYC).", "Together these used 16 vCPU-minutes."]}}